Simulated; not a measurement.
{"formula": "LaYCr2O8", "space_group": "I-4m2", "property": "phonon spectrum", "method": {"name": "harmonic phonons by finite displacements in r²SCAN+U", "program": "Our DFT code for the forces and phonopy 4.13 for the interpolation, with our own scripts for the force constants and sums", "known_error": "In our tests of r²SCAN, 11 of 136 crystals with a measured structure had an imaginary mode, and in 7 crystals whose lowest mode was at 20i to 73i cm⁻¹, VASP's lay within 9 cm⁻¹ of it."}, "notes": ["The force constants are from frozen waves at 4 distinct wavevectors, on a superlattice that is at least 12 Å across.", "The LO–TO splitting is from Born charges and ε∞ found by perturbation theory in our DFT code with PBEsol+U, on the crystal as relaxed in PBEsol+U, with a U of 2.8 eV on Cr, so the longitudinal modes and the highest frequency are less sure than the rest.", "The optical frequencies at Γ are without the shift of the longitudinal modes.", "The zone's boundary is listed only where a wave doubles the cell.", "The dispersion's lines are in the reciprocal axes of the conventional cell, and run from Γ up to the wave that doubles the primitive cell. A point with * is interpolated, which is least sure for the lowest branches, and can make a real mode imaginary. At ζ = 0 the longitudinal modes have their shift for that direction.", "A negative frequency is an imaginary one.", "Wavevectors q are in the reciprocal axes of the conventional cell.", "The remaining notes are on the crystal's structure and ground state.", "r²SCAN+U can choose the wrong magnetic order, or give one to a crystal that really has none."], "caution": "Some of these results are doubtful; see the notes after them.", "values": {"has_imaginary_modes": null, "most_imaginary_frequency_cm-1": null, "most_imaginary_at": null, "highest_frequency_cm-1": null, "optical_frequencies_at_gamma_cm-1": null, "highest_longitudinal_frequency_at_gamma_cm-1": null, "frequencies_at_zone_boundary_cm-1": null, "dispersion_cm-1": null, "density_of_states": null, "mean_frequency_cm-1": null, "zero_point_energy_meV_per_atom": null, "vibrational_entropy_J_per_K_mol_atoms": null, "isochoric_heat_capacity_J_per_K_mol_atoms": null}, "structure": {"cell": {"a": 7.286, "c": 6.361}, "sites": [["La", "2a", 0, 0, 0], ["Y", "2c", 0, 0.5, 0.25], ["Cr", "2b", 0, 0, 0.5], ["Cr", "2d", 0, 0.5, 0.75], ["O", "8i", 0.1857, 0, 0.6629], ["O", "8i", 0.3257, 0, 0.0745]], "relaxed_in": "r²SCAN+U (U = 1 eV on Cr)", "starting_structure": "a calculated one from the Alexandria database"}, "ground_state": {"method": "r²SCAN+U", "program": "our DFT code", "energy_above_hull_meV_per_atom": 24, "magnetic_order": "ferromagnetic"}, "notes_on_the_results": {"notes": ["There are imaginary modes at 4 of the 4 wavevectors that were calculated. The lowest calculated mode is 922i cm⁻¹ at Γ. It has 100% of its kinetic energy on O, and moves the atoms mostly perpendicular to c. O moves furthest. So the crystal, as calculated, would distort at 0 K. But the noise in the force constants is put at 1.64 eV/Å², far above the usual. With a Hubbard U that can mean that the slightest shifts rearrange the electrons, so that the forces aren't proportional to them. The size of that frequency then means little.", "The sums over the modes don't count as values, since they need every mode to be real. With every imaginary mode, which is 4.7% of all, taken as a real one of the same size, the sums over the zone give a mean frequency of 375 cm⁻¹, a zero-point energy of 69.7 meV per atom, and at 298 K an entropy of 21.3 and a heat capacity of 18.6 J/(K·mol of atoms). The lowest gap in the spectrum runs from 439 to 487 cm⁻¹.", "With a Hubbard U, so large an imaginary mode, beside unusually noisy force constants, probably means that the electrons' calculated state is itself unstable, or nearly so, to an order of charges or orbitals that its cell or symmetry leaves out. It then doesn't show that the real crystal distorts. So none of its frequencies counts as a value.", "The forces are those of its calculated ferromagnetic order at 0 K.", "The remaining notes are on the crystal's structure and ground state.", "In our tests on oxides of tetravalent or pentavalent Cr, so narrow a gap in r²SCAN with a U was typically a quarter of HSE06's. So it may be several times too narrow, though the only one that we could set against measurement was too wide."]}, "run_times": {"this_property": ["Our DFT code, r²SCAN+U single point (12 atoms, 360 k-points, spin-polarised): 44 s on 4 vCPUs (AMD EPYC).", "Our DFT code, r²SCAN+U single point, 54 runs (spin-polarised): from 71 s (12 atoms, 360 k-points) to 12 min (24 atoms, 180 k-points) on 16 vCPUs, summing to 3.7 h.", "Our DFT code, PBEsol+U single point, 5 runs (12 atoms, spin-polarised): from 7 s (3×3×3 k-mesh, light settings) to 19 s (6×6×6 k-mesh) on 4 vCPUs (AMD EPYC), summing to 60 s.", "Our DFT code, PBEsol+U search for the lowest filling of the orbitals, 2 runs (12 atoms, 3×3×3 k-mesh, spin-polarised, light settings): 8 s to 2.5 min each on 4 vCPUs (AMD EPYC).", "Our DFT code, PBEsol+U relaxation (12 atoms, 5×5×5 k-mesh, spin-polarised, 6 steps): 23 s on 4 vCPUs (AMD EPYC).", "Our DFT code, PBEsol+U single point with band energies (12 atoms, 6×6×6 k-mesh, bands at 96 k-points, spin-polarised): 16 s on 16 vCPUs (AMD EPYC).", "Our DFT code, PBEsol+U single point with band energies, 2 runs (12 atoms, 6×6×6 k-mesh, spin-polarised): 22 s (bands at 17 k-points) and 28 s (bands at 25 k-points) on 4 vCPUs (AMD EPYC).", "Our DFT code, PBEsol+U DFPT permittivity and Born charges with their ground state (12 atoms, 6×6×6 k-mesh, further k-points of its own for the field's response, spin-polarised): 80 s on 16 vCPUs (AMD EPYC).", "phonopy, phonon spectrum and thermal properties from given force constants (12 atoms): 5 s on 4 vCPUs (AMD EPYC).", "phonopy, phonon density of states from given force constants (12 atoms): 3 s on 4 vCPUs (AMD EPYC).", "phonopy, phonon dispersion from given force constants (12 atoms): 2 s on 4 vCPUs (AMD EPYC).", "Together these used 61 vCPU-hours."]}}